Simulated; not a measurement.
{"material": "amorphous SiO₂/largely crystalline HfO₂ with an oxide layer of 50% Ce and 50% Gd", "family": "dipole layers between amorphous silica and largely crystalline hafnia", "design": {"dopant": "Ce", "codopant": "Gd", "share": 50}, "added_cations_1e14_per_cm2": {"Ce": 3.63, "Gd": 3.63}, "method": "Learned potentials made this structure. NEP89 quenched the two films, and PET-MAD relaxed them, and then, with every mass set to 25 u, melted the middle of the stack at 5000 K, held it at 3200 K for 4.5 ps, cooled it to 1400 K in 9 ps and then to 100 K, and relaxed it. r²SCAN in VASP at 420 eV (PAW, Γ point, dipole correction) then relaxed it for up to 12 steps, towards 0.12 eV/Å. Atoms tagged 0 stayed where the potentials put them, and those tagged 2 moved as one body. A threshold shift is the vacuum step of a blank, which is the same stack with a layer of HfO₂, less this stack's. The learned potential is poor for open 4f shells, so it melted Y in place of Gd, and only the DFT relaxation tells the two apart. There Gd is trivalent, with its 4f electrons held in the core, so their levels are left out of the gap. Our DFT code has no PAW file of Eu, Gd or Yb with 4f in the core, so VASP calculated these cells. The undoped ones are our DFT code's.", "check_against_measurements": "This method missed its check: for six elements, differences between mean shifts were 0.32 V off, where 0.25 was allowed and predicting no change gives 0.44. That supports a large change's direction, and not its size. The other quantities are unchecked. No measured shift was compared for Ce. Measured with Gd alone, in other stacks: about −0.35 V from a cap of unknown dose, though +0.11 V without the gate's silicon overlayer (Caraveo-Frescas et al., Applied Physics Letters, 2012).", "limits": "There is no silicon channel, gate metal or fixed charge, and the layer was put at the interface by hand. The potentials have no explicit long-range electrostatics. PET-MAD's energies favour large dipoles more than r²SCAN's do, so it probably exaggerates differences between layers. The slab's free faces can set its gap. The melt's height is fixed by an assumed volume for each oxide, which the added thickness mostly repeats.", "note": "This is one small glass. Its step scatters from glass to glass by 0.6 to 1.2 V, depending on the layer, so only the mean of many is a prediction. A state's shares are of its weight inside VASP's PAW spheres, and another division would give other shares.", "zero_of_the_shifts": "The blank only adds HfO₂ to HfO₂, which should shift nothing, yet its vacuum step lies 0.26 ± 0.05 V from that of the stack with no layer, for an unknown cause. So the zero of these shifts is unsure by about that much, and those from the blank were mostly more negative than the measured ones.", "threshold_shift_of_all_cells_V": {"mean": -0.372, "standard_error": 0.061, "cells": 125, "mean_from_the_stack_with_no_layer": -0.116}, "r2SCAN": {"vacuum_step_hafnia_less_silica_eV": -1.296, "slab_gap_eV": 1.481, "highest_filled_state_shares": {"O": 0.93, "Si": 0.0, "Hf": 0.02, "Ce": 0.01, "Gd": 0.04}, "lowest_empty_state_shares": {"O": 0.03, "Si": 0.0, "Hf": 0.01, "Ce": 0.97, "Gd": 0.0}, "threshold_shift_V": -0.119, "largest_force_left_eV_per_angstrom": 0.221, "dopants": {"Ce": {"effective_coordination_number": 5.13, "oxygen_bond_angstrom": 2.244, "share_of_its_oxygens_on_Si": 0.14, "share_of_its_oxygens_on_Hf": 0.77}, "Gd": {"effective_coordination_number": 4.87, "oxygen_bond_angstrom": 2.28, "share_of_its_oxygens_on_Si": 0.29, "share_of_its_oxygens_on_Hf": 0.65}}, "Si_O_Si_bridges": 44, "oxygens_on_one_Si": 8, "O_O_bonds": 0}, "structure_from_the_learned_potentials": {"cell_angstrom": [10.5, 10.5, 29.0], "elements": "O O O O O Si Si O Si Si Si O Si Si O O O Si O Si Si O O Si Si Si O O O O O Si O O O O O O O O Si O O O Si O O O O O O O O Si O O O Si Si O Si Si Si O Si O Si O O O O O Hf O O O Hf O Hf O O O O O O O Hf O O O Hf Hf O O O O Hf O O O O O O Hf Hf O Hf O Hf O O Hf O O Hf Hf O O Hf O Hf O Hf O Hf O Hf O O Hf O Hf O O Hf O O O O O O O Hf Hf O O O Ce O O O O O O O Gd Ce O Ce Gd Gd Gd O Ce O O", "tags": "1010110000001111001011010011000100110011101000010101110010110100101101102112222212121122122122212121111111122221112221122112111222121212212112111111111111111111111111", "positions_angstrom": [[9.482, 7.348, 10.206], [6.463, 9.793, 5.135], [8.239, 5.815, 12.099], [7.145, 3.904, 5.516], [5.662, 5.195, 12.417], [9.283, 0.783, 8.86], [5.062, 9.721, 5.973], [4.737, 3.018, 6.059], [2.286, 0.317, 6.052], [1.471, 7.931, 7.321], [6.609, 5.971, 8.408], [3.157, 4.156, 7.789], [1.79, 5.201, 11.912], [9.484, 5.96, 11.079], [1.174, 8.155, 8.915], [2.741, 6.054, 12.842], [5.326, 6.929, 8.033], [5.747, 4.28, 6.25], [0.328, 5.921, 11.924], [3.699, 2.698, 7.248], [0.045, 8.566, 10.005], [4.852, 3.13, 11.106], [3.79, 0.089, 5.416], [5.277, 3.617, 12.629], [8.681, 3.822, 6.083], [6.807, 9.943, 8.402], [9.785, 9.952, 9.609], [1.825, 2.164, 19.41], [4.597, 8.189, 5.863], [6.177, 4.528, 7.801], [0.676, 4.201, 8.427], [4.056, 2.204, 10.024], [8.748, 3.639, 7.703], [8.982, 10.395, 5.196], [0.72, 8.871, 11.43], [6.692, 5.844, 9.997], [1.889, 9.407, 6.764], [8.011, 6.479, 7.687], [9.706, 2.158, 9.64], [7.647, 0.766, 8.859], [2.154, 4.132, 9.11], [4.516, 2.015, 8.467], [4.149, 3.474, 13.798], [9.978, 0.842, 7.412], [9.97, 1.032, 5.796], [5.452, 10.163, 7.512], [8.366, 7.775, 5.373], [2.514, 2.725, 9.864], [2.732, 6.909, 7.069], [2.31, 0.293, 12.273], [0.962, 0.732, 5.188], [4.702, 0.683, 13.298], [4.186, 0.729, 10.601], [1.014, 9.87, 12.65], [9.45, 2.54, 5.436], [2.49, 1.681, 6.926], [6.482, 7.621, 11.919], [7.912, 9.303, 5.714], [6.107, 9.042, 11.288], [6.372, 9.047, 9.668], [9.066, 6.73, 6.427], [6.719, 6.082, 11.603], [4.341, 6.862, 6.724], [4.889, 5.607, 5.819], [3.898, 0.074, 12.04], [9.337, 5.275, 5.746], [9.741, 3.664, 8.97], [4.518, 9.097, 11.769], [0.046, 7.358, 6.758], [2.27, 5.21, 10.312], [9.291, 4.679, 10.108], [7.828, 9.237, 7.347], [9.671, 9.377, 22.325], [9.033, 5.884, 20.184], [1.96, 10.318, 17.82], [0.284, 0.627, 22.046], [7.002, 7.626, 23.416], [5.851, 2.377, 23.856], [4.411, 2.375, 22.336], [3.043, 9.368, 23.798], [9.513, 9.358, 20.238], [0.599, 5.877, 23.861], [4.316, 9.336, 20.162], [5.851, 5.88, 23.856], [4.017, 3.716, 17.897], [9.507, 2.483, 20.123], [7.003, 4.128, 23.421], [3.042, 5.872, 23.809], [4.155, 7.76, 18.045], [0.284, 4.125, 22.049], [9.668, 2.377, 22.328], [3.024, 7.697, 19.732], [3.006, 0.625, 21.85], [5.531, 4.125, 22.04], [3.042, 2.367, 23.814], [1.53, 7.559, 16.166], [9.67, 5.877, 22.324], [9.542, 2.068, 16.11], [0.599, 2.374, 23.865], [5.403, 2.458, 16.175], [6.634, 7.273, 18.641], [9.328, 4.252, 17.964], [1.279, 7.359, 18.928], [2.992, 0.503, 19.586], [0.346, 9.269, 18.628], [6.93, 2.311, 20.094], [1.804, 9.758, 15.832], [5.532, 7.623, 22.03], [4.414, 5.873, 22.335], [3.009, 7.613, 21.85], [8.29, 2.381, 23.793], [8.248, 7.73, 19.69], [1.427, 4.599, 18.566], [1.76, 9.484, 20.126], [1.751, 7.622, 23.435], [1.749, 4.122, 23.441], [8.259, 4.127, 21.836], [10.291, 9.758, 16.274], [3.565, 3.508, 15.711], [8.259, 0.631, 21.836], [7.0, 0.628, 23.419], [6.509, 4.291, 18.66], [8.54, 0.266, 16.472], [8.29, 9.378, 23.786], [2.947, 3.976, 19.637], [6.665, 9.602, 16.675], [8.208, 0.779, 19.736], [3.006, 4.115, 21.857], [0.6, 9.375, 23.863], [4.416, 9.373, 22.327], [7.376, 1.392, 17.84], [1.751, 0.623, 23.437], [4.62, 0.526, 18.171], [0.287, 7.628, 22.041], [5.629, 2.38, 18.47], [5.851, 9.377, 23.849], [8.291, 5.881, 23.788], [9.694, 0.53, 18.344], [8.261, 7.625, 21.834], [3.841, 5.818, 20.115], [2.597, 1.159, 15.367], [5.529, 0.627, 22.034], [8.223, 4.052, 19.693], [5.61, 9.149, 18.345], [9.303, 3.012, 13.66], [3.898, 5.467, 15.782], [7.019, 10.199, 11.887], [5.515, 5.785, 17.354], [6.646, 2.897, 13.142], [9.418, 7.824, 18.085], [10.334, 0.452, 12.994], [1.522, 3.696, 12.513], [4.252, 2.327, 20.14], [6.844, 5.145, 16.003], [7.068, 9.578, 19.66], [0.351, 6.177, 17.439], [0.281, 2.668, 17.877], [1.525, 3.639, 15.868], [5.073, 0.352, 15.33], [7.601, 3.246, 15.194], [2.984, 7.148, 14.603], [8.156, 1.232, 12.705], [3.806, 9.124, 15.437], [0.736, 2.476, 14.037], [7.536, 0.884, 14.812], [1.478, 9.008, 13.925]]}, "structure_after_r2SCAN": {"cell_angstrom": [10.5, 10.5, 29.0], "elements": "O O O O O Si Si O Si Si Si O Si Si O O O Si O Si Si O O Si Si Si O O O O O Si O O O O O O O O Si O O O Si O O O O O O O O Si O O O Si Si O Si Si Si O Si O Si O O O O O Hf O O O Hf O Hf O O O O O O O Hf O O O Hf Hf O O O O Hf O O O O O O Hf Hf O Hf O Hf O O Hf O O Hf Hf O O Hf O Hf O Hf O Hf O Hf O O Hf O Hf O O Hf O O O O O O O Hf Hf O O O Ce O O O O O O O Gd Ce O Ce Gd Gd Gd O Ce O O", "tags": "1010110000001111001011010011000100110011101000010101110010110100101101102112222212121122122122212121111111122221112221122112111222121212212112111111111111111111111111", "positions_angstrom": [[9.54, 7.385, 10.238], [6.463, 9.793, 5.135], [8.322, 5.882, 12.112], [7.145, 3.904, 5.516], [5.774, 5.237, 12.395], [9.286, 0.79, 8.855], [5.062, 9.721, 5.973], [4.737, 3.018, 6.059], [2.286, 0.317, 6.052], [1.471, 7.931, 7.321], [6.609, 5.971, 8.408], [3.157, 4.156, 7.789], [1.939, 5.334, 11.818], [9.562, 5.984, 11.086], [1.188, 8.181, 8.901], [2.897, 6.282, 12.64], [5.326, 6.929, 8.033], [5.747, 4.28, 6.25], [0.419, 5.921, 11.902], [3.699, 2.698, 7.248], [0.093, 8.599, 10.009], [4.937, 3.224, 11.012], [3.79, 0.089, 5.416], [5.464, 3.635, 12.521], [8.681, 3.822, 6.083], [6.807, 9.943, 8.402], [9.795, 9.982, 9.642], [2.428, 2.221, 19.116], [4.597, 8.189, 5.863], [6.177, 4.528, 7.801], [0.676, 4.201, 8.427], [4.104, 2.249, 10.012], [8.748, 3.639, 7.703], [8.982, 10.395, 5.196], [0.854, 8.926, 11.379], [6.758, 5.895, 9.993], [1.889, 9.407, 6.764], [8.011, 6.479, 7.687], [9.686, 2.168, 9.664], [7.653, 0.774, 8.851], [2.168, 4.147, 9.096], [4.516, 2.015, 8.467], [4.348, 3.505, 13.683], [9.978, 0.842, 7.412], [9.97, 1.032, 5.796], [5.452, 10.163, 7.512], [8.366, 7.775, 5.373], [2.545, 2.753, 9.874], [2.732, 6.909, 7.069], [2.411, 0.508, 12.105], [0.962, 0.732, 5.188], [4.799, 0.904, 13.226], [4.368, 0.775, 10.562], [1.229, 9.958, 12.547], [9.45, 2.54, 5.436], [2.49, 1.681, 6.926], [6.52, 7.665, 11.954], [7.912, 9.303, 5.714], [6.181, 9.108, 11.341], [6.414, 9.095, 9.716], [9.066, 6.73, 6.427], [6.811, 6.144, 11.593], [4.341, 6.862, 6.724], [4.889, 5.607, 5.819], [4.012, 0.205, 12.021], [9.337, 5.275, 5.746], [9.74, 3.68, 8.971], [4.598, 9.188, 11.87], [0.046, 7.358, 6.758], [2.322, 5.308, 10.2], [9.319, 4.708, 10.111], [7.828, 9.237, 7.347], [10.278, 9.449, 21.994], [9.609, 5.945, 19.854], [2.54, 10.41, 17.561], [0.891, 0.699, 21.714], [7.609, 7.698, 23.085], [6.458, 2.449, 23.524], [5.019, 2.447, 22.004], [3.65, 9.44, 23.466], [10.131, 9.405, 19.92], [1.206, 5.949, 23.53], [4.929, 9.407, 19.842], [6.459, 5.952, 23.524], [4.532, 3.807, 17.646], [10.09, 2.556, 19.793], [7.61, 4.199, 23.09], [3.649, 5.943, 23.478], [4.753, 7.852, 17.726], [0.891, 4.197, 21.717], [10.275, 2.449, 21.996], [3.624, 7.77, 19.42], [3.613, 0.697, 21.519], [6.138, 4.197, 21.708], [3.65, 2.439, 23.483], [2.142, 7.722, 15.886], [10.277, 5.949, 21.993], [10.066, 2.139, 15.786], [1.206, 2.446, 23.534], [5.873, 2.587, 15.924], [7.22, 7.365, 18.331], [9.86, 4.27, 17.641], [1.909, 7.426, 18.59], [3.59, 0.567, 19.284], [0.948, 9.302, 18.34], [7.512, 2.385, 19.771], [2.338, 9.92, 15.588], [6.14, 7.695, 21.698], [5.021, 5.945, 22.003], [3.616, 7.685, 21.518], [8.897, 2.452, 23.462], [8.855, 7.788, 19.357], [1.94, 4.661, 18.401], [2.376, 9.533, 19.824], [2.358, 7.694, 23.103], [2.356, 4.194, 23.11], [8.866, 4.199, 21.505], [10.853, 9.86, 15.976], [3.896, 3.62, 15.573], [8.866, 0.703, 21.505], [7.607, 0.699, 23.087], [7.096, 4.34, 18.291], [9.112, 0.35, 16.176], [8.897, 9.449, 23.454], [3.501, 4.04, 19.383], [7.253, 9.668, 16.368], [8.784, 0.863, 19.419], [3.614, 4.186, 21.526], [1.207, 9.446, 23.531], [5.023, 9.445, 21.996], [7.932, 1.489, 17.506], [2.358, 0.695, 23.105], [5.216, 0.599, 17.864], [0.894, 7.699, 21.709], [6.191, 2.465, 18.171], [6.458, 9.449, 23.517], [8.898, 5.953, 23.457], [10.239, 0.572, 18.026], [8.868, 7.697, 21.502], [4.442, 5.89, 19.776], [2.7, 1.45, 15.233], [6.136, 0.699, 21.702], [8.793, 4.125, 19.362], [6.211, 9.228, 18.062], [9.614, 3.107, 13.383], [4.342, 5.561, 15.584], [7.105, 10.237, 11.983], [6.02, 5.881, 17.099], [6.869, 2.93, 12.958], [10.032, 7.884, 17.772], [10.519, 0.464, 12.958], [1.834, 3.824, 12.414], [4.846, 2.403, 19.838], [7.313, 5.365, 15.651], [7.694, 9.658, 19.326], [0.986, 6.203, 17.058], [0.852, 2.726, 17.612], [1.877, 3.956, 15.722], [5.774, 0.483, 15.053], [8.049, 3.389, 14.994], [3.611, 7.322, 14.316], [8.463, 1.358, 12.389], [4.35, 9.397, 15.19], [1.058, 2.552, 13.892], [7.981, 1.004, 14.567], [1.969, 9.148, 13.715]]}, "run_times": ["melt and quench of 2 cells with the learned potential PET-MAD, 64 runs (166 atoms): 2,301 to 6,951 s each on 4 vCPUs (AMD EPYC, Intel Xeon).", "r²SCAN relaxation in VASP, 128 runs (166 atoms): 1,410 to 22,341 s each on 16 vCPUs (AMD EPYC, Intel Xeon).", "HSE06 single point in VASP, 4 runs (166 atoms): 1,555 to 2,785 s each on 16 vCPUs (AMD EPYC, Intel Xeon)."]}